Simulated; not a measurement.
{"formula": "Be2SnSiP4", "space_group": "I-4", "property": "large polarons", "method": {"name": "r²SCAN, by Fröhlich's model and Feynman's solution of it, from the band masses, the Born charges and the vibrations at Γ", "program": "dft", "known_error": "In our tests on six simple semiconductors and halides, the electrons' coupling lay within 20% of the value that follows from measurements in five (listed by Devreese, arXiv:cond-mat/0004497) and was half of it in CuCl (whose measured phonon we took from memory), and holes, edges of d or f bands and compounds of Pb, Bi or Po weren't tested."}, "notes": ["Spin–orbit coupling is left out. Where an edge is made of the levels of Sn, other than s levels, it can change that carrier's mass severalfold, and the other values change with the mass.", "Masses are in electron masses, at the polar phonons' energy from each band edge, and α is the Fröhlich coupling. The model leaves out short-range forces, which can trap a carrier whatever its α.", "Here k is in the reciprocal vectors of the cell that is given.", "The remaining notes are on the crystal's structure and ground state.", "The gap in r²SCAN is typically 20 to 30% too narrow, by our tests."], "caution": "Some of these results are doubtful; see the notes after them.", "values": {"electron_frohlich_coupling": 0.166, "electron_polaron_binding_meV": 8.2, "electron_polaron_mass_m_e": 0.35, "hole_frohlich_coupling": 0.169, "hole_polaron_binding_meV": 8.3, "hole_polaron_mass_m_e": 0.34, "mean_longitudinal_polar_phonon_meV": 49}, "structure": {"cell": {"a": 5.262, "c": 10.539}, "sites": [["Be", "2a", 0, 0, 0], ["Be", "2c", 0, 0.5, 0.25], ["Sn", "2b", 0, 0, 0.5], ["Si", "2d", 0, 0.5, 0.75], ["P", "8g", 0.2187, 0.2283, 0.1327]], "relaxed_in": "r²SCAN", "starting_structure": "a calculated one from the Open Quantum Materials Database"}, "ground_state": {"method": "r²SCAN", "program": "dft", "energy_above_hull_meV_per_atom": 18, "magnetic_order": "none"}, "notes_on_the_results": {"notes": ["ε∞ is 9.33 and ε₀ is 11.0, and 1/ε∞ − 1/ε₀, as a mean over directions, is 0.0161. The longitudinal polar modes that screen most lie between 21 and 75 meV. One mean stands for them only roughly.", "Electrons, at the zone-boundary point k = (0, 0, 1): the conductivity mass is 0.34, and α uses ⟨√m⟩² = 0.35. Summed over the polar modes, α is 0.17, and with a mean phonon of 49 meV the length √(ħ/2mω) is 14.8 Å. The polaron is bound by 8.2 meV, and its mass is 0.35.", "Holes, at Γ: the conductivity mass is 0.33, and α uses ⟨√m⟩² = 0.38, over 2 bands. Summed over the polar modes, α is 0.17, and with a mean phonon of 49 meV the length √(ħ/2mω) is 14.4 Å. The polaron is bound by 8.3 meV, and its mass is 0.34. By direction and band, the masses run from about 0.13 to 1.8 or more, so one mass stands for them only roughly.", "With so narrow a calculated gap, ε∞ and a light band's mass can be far off, and the polarons' values with them."]}, "run_times": {"this_property": ["r²SCAN DFPT Γ-point phonons, permittivity and Born charges with their ground state (8 atoms, 5×5×5 k-mesh, 7×7×7 k-mesh for the density and further k-points of its own for the field's response): 35 s on 16 vCPUs (AMD EPYC).", "r²SCAN single point with band energies, 2 runs (8 atoms, 75 k-points, bands at 49 k-points): 10 to 13 s each on 4 vCPUs (AMD EPYC).", "Together these used 11 vCPU-minutes."]}}